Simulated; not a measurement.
{"formula": "Cd4TeSeS2", "space_group": "I-42m", "property": "self-trapping of a carrier as a small polaron", "of": {"carrier": "electron"}, "method": {"name": "r²SCAN+rVV10 supercell at one k-point, searched from several distortions in PBEsol, with the carrier's self-interaction avoided by taking its energy from an orbital of the distorted, neutral cell and its forces from a run with a twentieth of it", "program": "VASP 6.6.1, with our DFT code for the permittivities", "known_error": "In 34 cases in oxides and halides, of which only three were free holes, it agreed with measurement on whether a carrier traps itself."}, "notes": ["A starting distortion around a single atom was calculated for Cd, and for no other element.", "The values leave out spin–orbit coupling.", "The remaining notes are on the crystal's structure and ground state.", "Without spin–orbit coupling, a narrow gap in r²SCAN+rVV10 of a compound of Sb, Te, Hg or Tl can be too wide as well as too narrow.", "With spin–orbit coupling a gap in r²SCAN+rVV10 is usually too narrow, so it needn't be nearer the real one than the gap without."], "values": {"trapping_energy_eV": 0.0}, "structure": {"cell": {"a": 6.09, "c": 12.104}, "sites": [["Cd", "8i", 0.2392, 0.2392, 0.3644], ["Te", "2a", 0, 0, 0], ["Se", "2b", 0, 0, 0.5], ["S", "4d", 0, 0.5, 0.25]], "relaxed_in": "r²SCAN+rVV10", "starting_structure": "a calculated one from the Alexandria database"}, "ground_state": {"method": "r²SCAN+rVV10", "program": "our DFT code", "energy_above_hull_meV_per_atom": 24, "magnetic_order": "none"}, "notes_on_the_results": {"notes": ["The supercell has 48 atoms, and its images lie 11.4 Å apart. In that cell, at one mean-value k-point, away from Γ, VASP relaxed two starting distortions with PBEsol, in which none bound the electron, and then the likeliest of them with r²SCAN+rVV10. In r²SCAN+rVV10, at that k-point, the undistorted cell's lowest empty orbital is 46% on Cd, 31% on S, 12% on Te and 11% on Se, counting only what lies within spheres about the atoms, which would miss much of it if it is s-like.", "No self-trapped electron was found. From the likeliest starting structure it spread too far to count as localised in both functionals, even when the forces that it exerts on the atoms were artificially increased. So the trapping energy is given as 0. A large polaron, wider than the cell, isn't ruled out."]}, "run_times": {"this_property": ["Our DFT code, r²SCAN single point, 2 runs (8 atoms): 6 s (75 k-points) and 24 s (200 k-points) on 4 vCPUs.", "Our DFT code, r²SCAN single point with band energies, 2 runs (8 atoms, 75 k-points): 11 s (bands at 49 k-points) and 15 s (bands at 3 k-points) on 4 vCPUs (Intel Xeon).", "Our DFT code, r²SCAN DFPT Γ-point phonons, permittivity and Born charges with their ground state (8 atoms, 5×5×5 k-mesh, 8×8×8 k-mesh for the density and further k-points of its own for the field's response): 2.3 min on 16 vCPUs (AMD EPYC)."]}}